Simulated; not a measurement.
{"reaction": "[MoOF(OH)₄]²⁻ + H⁺ + e⁻ ⇌ [MoF(OH)₅]²⁻", "what": "Reduction of Mo(V) with 1 × fluoride, at a net charge of −2, to Mo(IV), with a proton for each electron", "ligand": {"name": "fluoride", "as_a_neutral_molecule": "HF", "SMILES_without_its_movable_protons,_and_with_its_donors_numbered": "[F-:1]"}, "about": "An equilibrium in water at 25 °C and infinite dilution, of the sort that decides what wet etches, cleans and polishes dissolve and keep in solution. A complex here has one central atom, and is given in its lowest form found, with whatever number of bound waters that has. Ions and ligands are crossed to fill series, so many of these species would really precipitate, polymerise or react further, or form too slowly to be seen, and none of that is considered.", "series": ["Reduction of M(V) with 1 × fluoride, at a net charge of −2, to M(IV), with a proton for each electron", "Reduction of Mo(V) with 1 × L, at a net charge of −2, to Mo(IV), with a proton for each electron", "Reduction of Mo(V) with n × fluoride, at a net charge of −2, to Mo(IV), with a proton for each electron", "Reduction of Mo(V) with 1 × fluoride, at a net charge of q, to Mo(IV), with a proton for each electron"], "method": {"solvent": "There are two models of the water, both inside a continuum. The fuller one gives each solute 12 explicit outer waters, beyond any that are bound to its centre. The other has no outer waters. The continuum has no hydrogen bonds, and hydrates small or highly charged ions too weakly, so without outer waters a reaction that neutralises charge is often too favourable by many powers of ten.", "structures": "The learned potential OrbMol-v2, with a cheap continuum and corrections from DFT, searched the number of bound waters, the donors, the protons' places, the shape and the conformation. The lowest forms were then relaxed in B3LYP-D4 by PySCF, in C-PCM water with SMD's radii, with def2-SVP on H to F, def2-TZVP on heavier atoms (less the main groups' f functions), and diffuse functions on N, chalcogens and halogens. They were ranked by their free energy in ωB97M-V, the main method, less 8 kJ/mol for each bound water, which is our estimate of its gain from outer waters. The lowest was given outer waters, as were any close second and any likely form with one or two more bound waters, which may last only among outer ones. The lowest of those was then taken, by that method and the potential's vibrations, or by DFT's own where those were in doubt. It's used in every method. The model with no outer waters uses the form from which that cluster was begun, which needn't be its own lowest. Except under its clusters, a species is described below as it is with no outer waters.", "outer_waters": "The learned potential searched about 250 arrangements of the outer waters on that form, and B3LYP-D4 relaxed the whole of the likeliest cluster in which the solute keeps its protons and ligands. Its vibrations are from one-sided differences of DFT's forces, less the potential's estimate of their anharmonic error. A solute X has the chemical potential of X(H₂O)₁₂, less that of (H₂O)₁₂ at a twelfth of the liquid's concentration. One minimum so stands for the liquid's many arrangements. Bound waters may come off as it relaxes, which leaves more than 12 outer ones, and those further ones are subtracted at water's own chemical potential. The solute's conformation isn't searched again among the waters, so it may keep an inner hydrogen bond that they would really open. A free ligand, or an ion with only water's ligands, usually has the mean of two or three independent searches. Any CCSD(T) value with outer waters is ωB97M-V's, plus what CCSD(T) changes in the reaction without them, in which each proton is for this counted as H₃O⁺ less H₂O. There is none if a species has another form among the waters.", "free_energies": "All methods share the terms for nuclear motion: a rigid rotor with B3LYP-D4's unscaled harmonic vibrations, from differences of its forces, with Grimme's free-rotor entropy for modes under about 100 cm⁻¹. Small imaginary wavenumbers, which waters' nearly free turns often give, count as real. The terms include the spin's multiplicity and the symmetry number, which for a complex and its clusters is that of its donors on the nearest ideal polyhedron, halved if it's chiral and its ligand isn't. A linear complex has the whole molecule's, if that is larger. Other forms, conformers and orbital degeneracy aren't counted. Solutes are at 1 mol/L, and water is the pure liquid.", "stand_ins": "So it searched again, with a closed-shell element standing in for the centre, for the forms and outer waters of [MoOF(OH)₄]²⁻, and for the forms and outer waters of [MoF(OH)₅]²⁻. DFT relaxed both results with the real element, and the second was taken if it was clearly lower or a new form.", "energies": "Final energies are single points by PySCF, in the def2-TZVPD basis with density fitting, in SMD's continuum of water at 25 °C, with SMD18's radii for Br and I and at least 2 Å for each metal. Elements past Kr have def2's scalar-relativistic core potentials, and there is no other relativity, no spin–orbit coupling and no counterpoise correction. The second continuum is C-PCM, with 1.2 times the van der Waals radii (1.32 Å for H, and at least 2.4 Å for metals) and no surface tensions. The values in a vacuum are on the same structures. There most ions with two or more negative charges don't bind their last electrons, which only the basis holds in. Open shells are unrestricted. Several fillings of the centre's open shell were tried where its levels lie close.", "water": "With outer waters, a water molecule's chemical potential is the step from (H₂O)₁₂ to (H₂O)₁₃, by the means of about 16 searches of each. Without them, it's that of one molecule in the continuum, at 55.34 mol/L.", "electrons": "The electron is at the standard hydrogen electrode, with H₂ gas at 1 bar calculated in the same method.", "properties": "Charges, spins and Wiberg's bond orders are of ωB97M-V's orbitals in SMD, in intrinsic atomic orbitals that are built on the free atoms' Hartree–Fock orbitals. The frontier levels are that calculation's too, where the lowest empty one is often a diffuse state, and the dipole is about the centre of mass.", "tests": "Of 464 species that were searched again with twice the starts, 13 came out over 14 kJ/mol lower with outer waters, which is 2.5 powers of ten in a constant, and 13 as much higher. The largest fall was 25 kJ/mol. Of 925 searches of outer waters on ions that had several, 1 ended over 25 kJ/mol above their middle one, or the lower of two. Such a stray is left out, but wouldn't be noticed in a complex with a ligand, which nearly always has only one. In 189 reactions with no outer waters, ωB97M-V/def2-QZVPPD was 2.9 kJ/mol from the main method on average (4.2% of their free energies' mean size). In 189 reactions with no outer waters, ωB97M-V by Psi4 was 0.9 kJ/mol from the main method on average (1.3% of their free energies' mean size).", "runs": "The runs below include those on rival forms, whose warnings needn't apply to the forms that are used."}, "results": [{"model": "with 12 outer waters", "equation": "[MoOF(OH)₄]²⁻ + H⁺ + e⁻ ⇌ [MoF(OH)₅]²⁻", "known_error": "Against 76 potentials that were measured, or follow from measured constants, ωB97M-V's values with 12 outer waters were 0.20 V off on average (34% of their mean size), with a mean error of +0.12. The other methods' average misses were: PBE0-D3(BJ) 0.19, r²SCAN-D4 0.31, CCSD(T) 0.08 (on 12). Between like-charged cases that differ only in the ion or the ligand, the 104 changes were off by 35% of their measured mean size, and 96% of the 83 of 0.2 V or more had the right sign. Within one oxidation state, the 46 changes were off by 14% of their measured mean size, and 100% of the 35 of 0.2 V or more had the right sign. The check of ωB97M-V, whose marks were 0.3 V, 50% and 85%, was passed. For the 2 with this case's charges, the mean error was −0.12. Too few have this ion or this ligand to give an error for those.", "scatter": "Independent searches of one solute's outer waters scatter by about 6 kJ/mol, which here is a standard deviation of about 0.08 in the value.", "standard potential against the hydrogen electrode, in V": {"ωB97M-V": -0.27, "PBE0-D3(BJ)": -0.33, "r²SCAN-D4": -0.63}, "agreement": "The 3 methods agree in sign, and span 0.36, or 133% of ωB97M-V's value. They share the structures and the model of the water, whose errors aren't in that spread."}, {"model": "with no outer waters", "equation": "[MoOF(OH)₄]²⁻ + H⁺ + e⁻ ⇌ [MoF(OH)₅]²⁻", "known_error": "Against 76 potentials that were measured, or follow from measured constants, ωB97M-V's values with no outer waters were 0.47 V off on average (83% of their mean size), with a mean error of +0.43. The other methods' average misses were: PBE0-D3(BJ) 0.36, r²SCAN-D4 0.27, LC-ωPBE-D3(BJ) 0.44, CCSD(T) 0.29 (on 12). Between like-charged cases that differ only in the ion or the ligand, the 104 changes were off by 29% of their measured mean size, and 99% of the 83 of 0.2 V or more had the right sign. Within one oxidation state, the 46 changes were off by 18% of their measured mean size, and 100% of the 35 of 0.2 V or more had the right sign. The check of ωB97M-V, whose marks were 0.3 V, 50% and 85%, was missed. For the 2 with this case's charges, the mean error was −0.19. Too few have this ion or this ligand to give an error for those.", "standard potential against the hydrogen electrode, in V": {"ωB97M-V": -0.28, "PBE0-D3(BJ)": -0.39, "r²SCAN-D4": -0.67, "LC-ωPBE-D3(BJ)": -0.22}, "agreement": "The 4 methods agree in sign, and span 0.45, or 161% of ωB97M-V's value. They share the structures and the model of the water, whose errors aren't in that spread.", "in_another_continuum": {"ωB97M-V in C-PCM": -0.33}}], "change_per_unit_of_pH_V": -0.059, "free_energy's_parts_kJ_per_mol, with H₂ as the reductant": {"ωB97M-V energy in a vacuum": 25.8, "ωB97M-V SMD solvation": -21.3, "B3LYP-D4 nuclear motion, with spin and symmetry": 22.3, "total with no outer waters": 26.8, "ωB97M-V change to the model with outer waters": -0.8, "total with 12 outer waters": 26.0}, "species": [{"species": "[MoOF(OH)₄]²⁻", "spin": "doublet", "spins_tried": ["doublet"], "ωB97M-V_⟨S²⟩": 0.756, "coordination_number": 6, "shape": "distorted octahedral", "opposite_each_other": ["F and O", "OH and OH", "OH and OH"], "bonds_to_the_centre": [{"donor": "F", "B3LYP-D4_lengths_Å": [2.118], "ωB97M-V_bond_orders": [0.32]}, {"donor": "O", "B3LYP-D4_lengths_Å": [1.713], "ωB97M-V_bond_orders": [1.76]}, {"donor": "OH", "B3LYP-D4_lengths_Å": [2.006, 2.007, 2.06, 2.06], "ωB97M-V_bond_orders": [0.6, 0.6, 0.54, 0.54]}], "ωB97M-V_charges_e": {"Mo": 1.81, "F": -0.74, "O": -0.68, "OH, on average": -0.6}, "ωB97M-V_spin_on_the_centre": 0.94, "most_positive_proton": {"on": "O", "ωB97M-V_charge_e": 0.374, "B3LYP-D4_bond_length_Å": 0.97}, "ωB97M-V_levels_eV": {"highest filled": -7.645, "lowest empty": 0.952}, "ωB97M-V_dipole_D": 1.96, "ωB97M-V_SMD_solvation_energy_kJ_per_mol": -905.5, "B3LYP-D4_zero_point_energy_kJ_per_mol": 144.9, "symmetry_number": 4, "searched": {"relaxations by the learned potential": 264, "constitutions ranked by DFT": 15, "forms that DFT began to relax": 13}, "other_forms": [{"form": "[MoO₂F(OH)₂]²⁻", "spin": "doublet", "shape": "trigonal bipyramidal", "donors": {"F": 1, "OH": 2, "O": 2}, "free_energy_above_it_with_no_outer_waters_kJ_per_mol": {"ωB97M-V": 1.5, "PBE0-D3(BJ)": -7.9, "r²SCAN-D4": -1.4, "LC-ωPBE-D3(BJ)": -0.1}}], "B3LYP-D4_harmonic_wavenumbers_cm⁻¹": "69 144 161 189 196 208 225 250 254 265 272 338 344 369 451 473 487 545 701 718 738 743 922 3773 3774 3805 3806", "B3LYP-D4_atoms_Å": "Mo 0.000 0.000 0.000; F -0.789 -0.237 1.951; O 0.429 -0.118 -1.654; O 0.316 -2.009 0.327; O -0.313 1.966 0.250; O 1.754 0.383 0.896; O -2.008 -0.229 -0.399; H -2.464 -0.424 0.432; H 2.183 -0.431 1.204; H -0.082 -2.244 1.178; H -1.247 2.198 0.129", "its_clusters_with_outer_waters": [{"hydrogen_bonds_given_to_the_outer_waters": 3, "hydrogen_bonds_taken_from_them": 9, "ωB97M-V_charge_on_them_e": -0.59, "B3LYP-D4_bonds_to_the_centre_Å": {"F": [2.202], "O": [1.705], "OH": [1.984, 2.007, 2.036, 2.059]}, "ωB97M-V_chemical_potential_less_that_with_no_outer_waters_kJ_per_mol": -37.7}], "the_first_cluster's_B3LYP-D4_atoms_Å": "Mo 0.000 0.000 0.000; F -0.388 -0.749 2.034; O 0.396 0.410 -1.607; O 1.088 -1.748 -0.035; O -1.060 1.583 0.553; O 1.559 0.861 0.987; O -1.687 -1.031 -0.344; H -2.434 -0.812 0.248; H 2.318 0.257 1.020; H 1.364 -2.067 0.842; H -1.971 1.632 0.193; O 1.446 1.792 3.517; H 1.381 1.016 4.093; H 1.480 1.420 2.594; O -3.741 1.724 -0.513; H -3.526 1.193 -1.311; H -3.961 1.046 0.164; O -2.317 0.240 3.506; H -2.059 1.189 3.469; H -1.572 -0.195 3.016; O 3.072 -2.875 -3.385; H 2.882 -2.321 -4.157; H 3.271 -2.233 -2.653; O -1.147 2.746 2.982; H -1.124 2.382 2.056; H -0.254 2.512 3.319; O 3.476 -1.217 -1.255; H 2.618 -1.390 -0.785; H 3.390 -0.298 -1.594; O 1.643 -2.135 2.919; H 0.864 -1.565 2.697; H 2.372 -1.512 3.057; O 2.683 3.036 -0.115; H 3.464 3.240 0.420; H 2.245 2.269 0.348; O 2.948 1.348 -2.326; H 2.012 1.064 -2.281; H 3.005 2.008 -1.597; O -2.848 -0.019 -2.553; H -3.527 -0.647 -2.843; H -2.383 -0.473 -1.796; O 0.640 -3.541 -2.023; H 0.757 -2.917 -1.261; H 1.437 -3.384 -2.570; O -3.914 -0.286 1.379; H -3.427 -0.075 2.220; H -4.660 -0.849 1.632"}, {"species": "[MoF(OH)₅]²⁻", "spin": "triplet", "spins_tried": ["triplet", "singlet"], "ωB97M-V_⟨S²⟩": 2.008, "coordination_number": 6, "shape": "octahedral", "opposite_each_other": ["F and OH", "OH and OH", "OH and OH"], "bonds_to_the_centre": [{"donor": "F", "B3LYP-D4_lengths_Å": [2.043], "ωB97M-V_bond_orders": [0.44]}, {"donor": "OH", "B3LYP-D4_lengths_Å": [1.981, 2.01, 2.011, 2.085, 2.087], "ωB97M-V_bond_orders": [0.69, 0.64, 0.63, 0.51, 0.5]}], "ωB97M-V_charges_e": {"Mo": 1.72, "F": -0.71, "OH, on average": -0.6}, "ωB97M-V_spin_on_the_centre": 1.84, "most_positive_proton": {"on": "O", "ωB97M-V_charge_e": 0.376, "B3LYP-D4_bond_length_Å": 0.97}, "ωB97M-V_levels_eV": {"highest filled": -7.385, "lowest empty": 0.84}, "ωB97M-V_dipole_D": 4.87, "ωB97M-V_SMD_solvation_energy_kJ_per_mol": -926.8, "B3LYP-D4_zero_point_energy_kJ_per_mol": 168.9, "symmetry_number": 4, "searched": {"relaxations by the learned potential": 528, "constitutions ranked by DFT": 21, "forms that DFT began to relax": 26}, "other_forms": [{"form": "[MoOF(OH)₃]²⁻", "spin": "singlet", "shape": "trigonal bipyramidal", "donors": {"F": 1, "OH": 3, "O": 1}, "free_energy_above_it_with_no_outer_waters_kJ_per_mol": {"ωB97M-V": 16.9, "PBE0-D3(BJ)": 25.9, "r²SCAN-D4": 42.2, "LC-ωPBE-D3(BJ)": 35.2}}], "B3LYP-D4_harmonic_wavenumbers_cm⁻¹": "121 131 148 152 162 179 186 208 212 229 248 292 357 398 407 432 458 464 489 575 680 684 690 715 732 3759 3768 3771 3794 3794", "B3LYP-D4_atoms_Å": "Mo 0.000 0.000 0.000; F -0.759 1.748 -0.736; O 0.374 1.038 1.681; O -0.580 -0.819 -1.741; O -1.850 -0.545 0.798; O 0.836 -1.664 0.676; O 1.836 0.533 -0.833; H 1.193 1.557 1.642; H -1.468 -1.207 -1.707; H -1.978 -0.198 1.693; H 0.220 -2.226 1.174; H 2.533 -0.111 -0.640", "its_clusters_with_outer_waters": [{"hydrogen_bonds_given_to_the_outer_waters": 5, "hydrogen_bonds_taken_from_them": 9, "ωB97M-V_charge_on_them_e": -0.66, "B3LYP-D4_bonds_to_the_centre_Å": {"F": [2.048], "OH": [1.966, 1.98, 2.03, 2.096, 2.106]}, "ωB97M-V_chemical_potential_less_that_with_no_outer_waters_kJ_per_mol": -38.5}], "the_first_cluster's_B3LYP-D4_atoms_Å": "Mo 0.000 0.000 0.000; F -1.128 1.655 -0.429; O 0.215 0.852 1.830; O -0.433 -0.627 -1.828; O -1.692 -0.964 0.801; O 1.178 -1.516 0.423; O 1.683 1.026 -0.713; H 0.864 1.577 1.865; H -1.094 -1.338 -1.974; H -2.097 -0.392 1.480; H 0.770 -2.260 0.901; H 2.444 0.427 -0.827; O -0.213 4.104 0.203; H -0.596 3.233 -0.047; H 0.681 3.865 0.525; O -0.665 -2.993 2.126; H -1.169 -2.273 1.634; H -1.302 -3.698 2.311; O -1.827 -0.291 5.216; H -1.000 -0.607 4.764; H -2.396 -1.073 5.267; O -3.695 -2.280 -0.263; H -3.845 -3.042 0.316; H -2.939 -1.766 0.166; O 1.569 2.484 -2.911; H 1.630 1.966 -2.050; H 2.449 2.865 -3.040; O 2.187 2.903 1.053; H 3.121 3.154 1.093; H 2.114 2.192 0.343; O -2.299 1.187 2.832; H -1.361 1.187 2.515; H -2.254 0.714 3.690; O 3.035 -1.672 -3.559; H 2.298 -1.039 -3.776; H 3.781 -1.389 -4.109; O -2.213 -2.738 -2.487; H -2.805 -2.682 -1.694; H -1.712 -3.559 -2.367; O 0.396 -1.019 3.809; H 0.382 -0.313 3.110; H 0.070 -1.814 3.334; O 3.576 -1.274 -0.839; H 2.744 -1.513 -0.365; H 3.390 -1.447 -1.790; O 0.941 -0.009 -4.025; H 1.226 0.907 -3.808; H 0.390 -0.262 -3.230"}], "run_times": ["a search by a learned potential (OrbMol-v2, with a cheap continuum), with single points and forces by B3LYP-D4 in C-PCM water in PySCF, 3 runs (12 to 14 atoms): 94 to 257 s each on 8 vCPUs (AMD EPYC, Intel Xeon).", "relaxation of the likeliest forms by B3LYP-D4 in C-PCM water, in PySCF, 6 runs (11 to 14 atoms): 244 to 513 s each on 8 vCPUs (AMD EPYC, Intel Xeon).", "a search by a learned potential (OrbMol-v2, with a cheap continuum and a closed-shell stand-in for the centre), with single points and forces by B3LYP-D4 in C-PCM water in PySCF, 3 runs (12 to 14 atoms): 117 to 248 s each on 8 vCPUs (Intel Xeon).", "a search by a learned potential (OrbMol-v2, with a cheap continuum), with single points by B3LYP-D4 in C-PCM water in PySCF (3 atoms): 18 s on 8 vCPUs (AMD EPYC).", "relaxation of the likeliest forms by B3LYP-D4 in C-PCM water, in PySCF (3 atoms): 17 s on 4 vCPUs (AMD EPYC).", "vibrations by B3LYP-D4 in C-PCM water, in PySCF, 4 runs (2 to 9 atoms): 5 to 188 s each on 4 vCPUs (AMD EPYC).", "def2-TZVPD single points in PySCF, in four functionals in SMD water, and in ωB97M-V also in C-PCM and a vacuum, 12 runs (2 to 12 atoms): 5 to 388 s each on 4 vCPUs (AMD EPYC, Intel Xeon).", "vibrations by B3LYP-D4 in C-PCM water, in PySCF, 2 runs (11 to 12 atoms): 146 to 159 s each on 16 vCPUs (AMD EPYC, Intel Xeon).", "a search of outer waters by a learned potential (OrbMol-v2, with a cheap continuum), 2 runs (47 to 48 atoms): 410 to 1,024 s each on 32 vCPUs (AMD EPYC, Intel Xeon).", "relaxation with outer waters by B3LYP-D4 in C-PCM water, in PySCF, 4 runs (47 to 48 atoms): 839 to 2,171 s each on 16 vCPUs (AMD EPYC, Intel Xeon).", "a search of outer waters by a learned potential (OrbMol-v2, with a cheap continuum), with a closed-shell stand-in for the centre, 2 runs (47 to 48 atoms): 786 to 927 s each on 32 vCPUs (AMD EPYC, Intel Xeon).", "vibrations with outer waters by B3LYP-D4 in C-PCM water, in PySCF, 4 runs (47 to 48 atoms): 1,373 to 4,573 s each on 32 vCPUs (AMD EPYC, Intel Xeon).", "def2-TZVPD single points in PySCF, in three functionals in SMD water, 2 runs (47 to 48 atoms): 936 to 965 s each on 16 vCPUs (AMD EPYC).", "relaxation by B3LYP-D4 in C-PCM water, in PySCF (2 atoms): 17 s on 4 vCPUs (AMD EPYC)."]}